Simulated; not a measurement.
{"formula": "C7H6AgF3N4O3S", "space_group": "P2_1", "property": "orbital make-up of the electronic states", "method": {"name": "r²SCAN+rVV10, with Löwdin's projections of the states", "program": "our DFT code", "known_error": "In our tests on 61 crystals, our DFT code and VASP agreed within 0.05 eV on a centre and 1 point on a share nine times in ten, but another choice of orbitals often changes a share by 10 to 60% of itself, and typically moves a centre by 0.1 eV, or by 0.3 for an early metal's d and 0.7 for a metal's p."}, "notes": ["Our DFT code projects the states on free atoms' orbitals, made orthogonal by Löwdin's method, and our own script averages over energy, so counts and shares are approximate.", "A shell's centre is the mean energy of the middle 80% of its filled states, over all its element's atoms, and its marks are the means around their 10% and 90% points. Its count includes its share of the bonds, so a formally empty shell has one too.", "Energies are from the valence-band top, and states are counted down to −12 eV. A shell may have gaps between its marks, so its centre is a mean and needn't be a level. Weight in a distant band can pull a mark far out, and the centre too.", "The shares of the highest filled and the lowest empty state are means over any states that are degenerate with them. Those within 0.3 eV can differ, since a flatter band nearby can outweigh that state.", "The rest of the states lies in shells that aren't named, such as most elements' outer s, or in no orbital, as between the atoms. Most metals' empty p shells aren't projected on, so their neighbours' counts and shares take in part of that weight.", "The remaining notes are on the crystal's structure and ground state.", "r²SCAN+rVV10 puts Cu's and Ag's filled d levels too high, so such a compound's gap is typically 0.6 to 1.1 eV too narrow, and can close."], "caution": "The crystal's structure or ground state is in some doubt; see the notes after the results.", "structure": {"cell": {"a": 8.517, "b": 6.419, "c": 9.996, "beta": 90.56}, "sites": [["Ag", "2a", -0.0119, -0.0185, 0.2642], ["C", "2a", 0.0569, 0.4678, 0.1666], ["C", "2a", 0.0773, 0.4719, 0.4232], ["C", "2a", 0.0051, 0.9586, 0.6993], ["C", "2a", 0.0274, 0.964, 0.9549], ["C", "2a", 0.2123, 0.492, 0.1292], ["C", "2a", 0.162, -0.052, 0.6628], ["C", "2a", 0.4672, 0.3191, 0.7107], ["O", "2a", 0.2904, -0.0235, 0.1681], ["O", "2a", 0.4599, 0.669, 0.8397], ["O", "2a", 0.391, 0.1542, 0.3678], ["N", "2a", 0.0696, 0.4838, 0.9421], ["N", "2a", 0.022, 0.9731, 0.4746], ["N", "2a", 0.2151, 0.4998, -0.0046], ["N", "2a", 0.1668, -0.0436, 0.5288], ["H", "2a", 0.2023, 0.478, 0.4409], ["H", "2a", 0.1518, 0.949, 0.9735], ["H", "2a", 0.3084, 0.538, 0.9369], ["H", "2a", 0.3188, 0.5036, 0.1874], ["H", "2a", 0.268, -0.066, 0.7221], ["H", "2a", 0.2615, -0.0086, 0.4708], ["S", "2a", 0.4259, 0.0567, 0.2401], ["F", "2a", 0.3371, 0.3667, 0.641], ["F", "2a", 0.4437, 0.6954, 0.3653], ["F", "2a", 0.4249, 0.2109, 0.8194]], "relaxed_in": "r²SCAN+rVV10", "starting_structure": "a measured one from the Crystallography Open Database"}, "values": {"filled_shells": {"Ag 4d": {"electrons_per_atom": 9.8, "centre_eV": -2.12, "lower_mark_eV": -3.8, "upper_mark_eV": -0.8}, "C 2p": {"electrons_per_atom": 2.6, "centre_eV": -5.67, "lower_mark_eV": -10.6, "upper_mark_eV": -1.0}, "O 2p": {"electrons_per_atom": 4.8, "centre_eV": -3.9, "lower_mark_eV": -7.4, "upper_mark_eV": -1.8}, "N 2p": {"electrons_per_atom": 3.4, "centre_eV": -5.76, "lower_mark_eV": -10.7, "upper_mark_eV": -1.3}, "H 1s": {"electrons_per_atom": 0.6, "centre_eV": -7.61, "lower_mark_eV": -10.8, "upper_mark_eV": -4.9}, "S 3p": {"electrons_per_atom": 1.4, "centre_eV": -7.12, "lower_mark_eV": -10.9, "upper_mark_eV": -5.3}, "F 2p": {"electrons_per_atom": 5.1, "centre_eV": -6.97, "lower_mark_eV": -10.4, "upper_mark_eV": -5.1}}, "shares_within_0.3_eV_of_the_valence_band_top_percent": {"C 2p": 54, "N 2p": 23, "Ag 4d": 16, "O 2p": 1, "the rest": 5}, "shares_within_0.3_eV_of_the_conduction_band_bottom_percent": {"N 2p": 44, "C 2p": 43, "Ag 4d": 1, "H 1s": 1, "the rest": 11}, "shares_of_the_highest_filled_state_percent": {"C 2p": 66, "N 2p": 27, "Ag 4d": 4, "O 2p": 1, "the rest": 2}, "shares_of_the_lowest_empty_state_percent": {"N 2p": 43, "C 2p": 42, "H 1s": 1, "the rest": 13}}, "ground_state": {"method": "r²SCAN+rVV10", "program": "our DFT code", "energy_above_hull_meV_per_atom": 297, "magnetic_order": "none"}, "notes_on_the_results": {"notes": ["What a shell has below the lowest energy that is counted, as in the 2s bands of N, O and F, is left out, so its count can be short. That limit may run through a band here, so the marks and centres of C 2p, N 2p, H 1s, S 3p and F 2p may depend on it.", "The remaining notes are on the crystal's structure and ground state.", "The crystal's relaxation moved far from the starting structure.", "Its volume ends 7% smaller than in the measured structure from which it began. The calculation leaves out thermal and zero-point expansion."]}, "run_times": {"this_property": ["Our DFT code, r²SCAN+rVV10 single point with density of states (50 atoms, 36 k-points, 378-point k-mesh for the density of states): 3.0 min on 16 vCPUs (AMD EPYC)."]}}